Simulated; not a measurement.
{"formula": "Sr2Cu2ZrSe5", "space_group": "C2/m", "property": "surface energy and band edges", "of": {"face": "(2 0 -1)", "termination": "half a plane of ZrSe2, with Cu at 1.15 Å beneath it as cut"}, "method": {"name": "r²SCAN on a slab, with HSE06 for the band edges that are marked so", "program": "dft", "known_error": "In our tests on ten faces, ionisation energies were on average 0.4 eV off in HSE06 and 0.8 in r²SCAN, and up to 1.1 and 1.7 too low (MgO), and seven faces' affinities 0.3 and 0.4 eV off on average, and up to 0.9 and 1.2; the surface energy is untested."}, "notes": ["The cut leaves half of one plane on each side, and a face that ends in a whole plane can have very different values.", "The cut breaks 5.5 Cu–Se (2.42 Å), 5.5 Sr–Se (3.11 Å) and 5.5 Zr–Se (2.78 Å) bonds per nm², besides 5.5 Cu–Zr (3.19 Å) and 2.8 Sr–Se (3.70 Å) contacts, for the two new faces together.", "The slab is bare and stoichiometric. A learned potential (PET-OMat) chose its cut and starting positions, from which r²SCAN relaxed it, with its middle held. A reconstruction may have been missed.", "The remaining notes are on the crystal's structure and ground state.", "r²SCAN puts Cu's and Ag's filled d levels too high, so such a compound's gap is typically 0.6 to 1.1 eV too narrow, and can close."], "values": {"surface_energy_J_per_m2": 0.55, "ionisation_energy_eV": 5.35, "electron_affinity_eV": 5.2, "ionisation_energy_hse06_eV": 5.8, "electron_affinity_hse06_eV": 5.13, "gap_at_face_eV": 0.16, "tensile_surface_stress_averaged_over_directions_N_per_m": -0.5, "outer_atoms_move_out_from_slab_middle_A": {"Se": {"least": 0.04, "greatest": 0.52}, "Zr": -0.63}}, "structure": {"cell": {"a": 13.59, "b": 4.043, "c": 9.511, "beta": 116.08}, "sites": [["Sr", "4i", 0.1717, 0, 0.7013], ["Cu", "4i", 0.4467, 0, 0.7157], ["Zr", "2a", 0, 0, 0], ["Se", "2d", 0, 0.5, 0.5], ["Se", "4i", 0.1555, 0, 0.3023], ["Se", "4i", 0.3809, 0, 0.0545]], "relaxed_in": "r²SCAN", "starting_structure": "a calculated one, made by putting other elements into a structure from the Materials Project or the Crystallography Open Database and relaxing it with the learned potential PET-OMat", "slab": {"atoms": 60, "thickness_A": 19.5, "surface_cell": {"a": 8.09, "b": 9.16, "gamma": 77.3}}}, "ground_state": {"method": "r²SCAN", "program": "dft", "energy_above_hull_meV_per_atom": 7, "magnetic_order": "none"}, "notes_on_the_results": {"notes": ["Relaxing forms new Cu–Cu bonds of 2.69 Å."]}, "run_times": {"this_property": ["The learned potential PET-OMat, first guess at the structure, which DFT may not use (10 atoms): 9 s on 4 vCPUs (Intel Xeon).", "The learned potential PET-OMat, screening and relaxations of candidate slabs, 3 runs (at most 128 atoms): from 61 s (1 face) to 5.1 min (14 faces) on 16 vCPUs, summing to 7.1 min.", "r²SCAN relaxation in a fixed cell, 6 runs (cell with vacuum): from 40 s (40 atoms, 9 k-points, 5 steps) to 68 s (60 atoms, 9 k-points, 6 steps) on 16 vCPUs, summing to 5.2 min.", "r²SCAN single point, 9 runs: from 14 s (40 atoms, 4 k-points, cell with vacuum) to 87 s (60 atoms, 16 k-points, cell with vacuum) on 16 vCPUs, summing to 6.7 min.", "r²SCAN single point, 3 runs: from 21 s (10 atoms, 168 k-points) to 46 s (30 atoms, 8 k-points, cell with vacuum) on 4 vCPUs (AMD EPYC), summing to 92 s.", "r²SCAN single point with band energies, 3 runs (cell with vacuum): from 96 s (50 atoms, 21 k-points, bands at 21 k-points) to 2.7 min (60 atoms, 16 k-points, bands at 17 k-points) on 16 vCPUs, summing to 6.4 min.", "r²SCAN single point with band energies, 2 runs (10 atoms, bands at 1 k-point): 13 s (81 k-points) and 19 s (108 k-points) on 4 vCPUs (AMD EPYC).", "HSE06 single point with band energies (10 atoms, 81 k-points, bands at 5 k-points): 20 s on 16 vCPUs (AMD EPYC).", "HSE06 single point (10 atoms, 81 k-points): 1.8 min on 16 vCPUs (AMD EPYC).", "HSE06 single point with band energies (10 atoms, 81 k-points, bands at 5 k-points): 2.5 min on 16 vCPUs (AMD EPYC).", "HSE06 single point, 3 runs (cell with vacuum): from 2.4 min to 2.8 min (both of those: 40 atoms, 4 k-points) on 16 vCPUs (Intel Xeon), summing to 8.0 min.", "Together these used 10 vCPU-hours.", "These runs were for 3 cuts of its faces together."]}}